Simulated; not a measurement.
{"step": "Ni(CH2CHCH2)(Cp)* → Ni(Cp)* + CH2CHCH2*", "covered_by": "Ni*, 21 in the cell, or 22.4 a nm²", "abbreviations": {"Cp": "cyclopentadienyl, C5H5"}, "face": "NiAl(110)", "about": "Part of a network of reactions for the thermal atomic layer deposition of NiAl on itself. The slab was cut from the crystal at rev-vdW-DF2's lattice (a = 2.881 Å), and is 6.2 Å thick, with its lowest 50% of atoms held and Al and Ni outermost. In rev-vdW-DF2 it had the lowest surface energy of 8 endings of 5 low-index faces that aren't polar, each in its smallest cell, at chemical potentials midway between those of the film's equilibria with its two neighbouring solids. In rev-vdW-DF2's tests of this slab with Cl, CO and an adatom, a finer k-mesh than the energies' moved an energy of adsorption by up to 0.02 eV (1.2%), a wider cell (where the site was the same) by 0.01 eV (1.1%), and more held layers by 0.04 eV (2.9%), where the percentages are of those energies' mean size.", "method": "Plane-wave PAW DFT in our DFT code. rev-vdW-DF2 made the structures and vibrations, from starts that learned potentials proposed, and r²SCAN+rVV10, optB88-vdW and RPBE are single points on those structures. optB88-vdW is close kin to rev-vdW-DF2, so their agreement shows little. RPBE has no dispersion, so it binds large fragments too weakly, to the slab and to each other. A star marks what is adsorbed. Energies are electronic, with no zero-point energy unless they say so. PET-MAD ran with D3 dispersion. The slab is Al32Ni32, with its lowest 32 atoms held, in a cell of 0.94 nm² by 25 Å, with a dipole correction. Its k-mesh is 2×2 shifted for structures and 3×3 for energies, which are extrapolated from a Gaussian smearing of 0.2 eV. Each energy had a search for lower electronic states. rev-vdW-DF2's also tested for a magnet, and the other methods have spin only where it found one. But r²SCAN+rVV10, which favours magnets, was tried with spin on this layer in any case. In a bond or a structure the slab's atoms are marked (s) and the layer's (l), and z is from the slab's highest atom under the layer alone. Atoms count as bonded within 1.22 times the sum of their covalent radii plus 0.1 Å, and hollows of different stacking aren't told apart. Wavenumbers are with the slab held still, so by the reduced mass the stretch of a bond to one of its atoms is too low, by up to about half where that atom is much the lighter. The layer is held still too, so the stretch of a heavy atom's bond to one of its light atoms can be several times too low. The layer serves as the surface. Its atoms stay near their places in the lowest arrangement found in which all touch the slab, and none of the slab's moves by over about 1.8 Å. Each energy is taken against that layer alone. Whatever the equation names is added to the whole layer. Whether such a layer would form, or last at a process's temperature, isn't tested here. Each reactant and product is at its lowest found, in a cell of its own with the whole layer. But Ni(CH2CHCH2)(Cp)* was sought by landing the free molecule, so a lower form may lie behind a barrier. A path may pass through such a form, and the values still count from the given one.", "the_layer_alone_in_rev-vdW-DF2": {"copies_by_their_bonds": {"Ni to 1 Al and 1 Ni": 8, "Ni to 2 Al and 1 Ni": 6, "Ni to 1 Al": 4, "Ni to 2 Al and 2 Ni": 2, "Ni to 1 Ni": 1}, "contacts_of_bonding_length_between_copies": {"Ni–Ni": 63}}, "search": "The learned potential PET-MAD began 32 scans, and refined the lowest. DFT tried 2 of its lowest paths, and a lower one may exist. Moves between sites are taken to be faster than the step.", "known_errors": ["Against 15 barriers of small molecules on Ru, Rh, Ir and NiAl, derived from measurements (three are those of functionals that match molecular beams, one of them RPBE), the mean absolute error was 0.41 eV (46% of the mean size) in rev-vdW-DF2, 0.50 (55%) in r²SCAN+rVV10, 0.35 (39%) in optB88-vdW and 0.16 (18%) in RPBE. On average rev-vdW-DF2 put the 7 from the gas 0.56 eV (77%) too low, the 5 splittings on the surface 0.29 eV (31%) too low and the 3 recombinations 0.28 eV (22%) too high. In rev-vdW-DF2, 29 differences between them of over 0.2 eV (0.87 on average) were 58% off, and 86% had the right sign. So rev-vdW-DF2 missed our pass mark (0.2 eV and 25%, with differences under 50% off and 85% right in sign). RPBE met it. Trends between faces are barely tested. No measured case had a halogen, a precursor or a large ligand, or was on Mo or a silicide.", "In all 26 whole reactions that were checked against tabulated enthalpies (of metal halides, carbonyls and RuO₄), all four methods put the way from the gaseous precursor to the film too far uphill, by a mean 1.6 to 1.9 eV a molecule (47% to 57% of the mean size). Their spread doesn't show this error, and how it's shared among the steps is unknown.", "That check is of clean faces. Among spectators only two values were checked, water's binding among O on Ru and CO's barrier to burning among O on Rh (with 0.44 of a layer, against the measured 0.5), and the mean absolute error was 0.18 eV (20% of the mean size) in rev-vdW-DF2, 0.33 (37%) in r²SCAN+rVV10, 0.18 (21%) in optB88-vdW and 0.27 (30%) in RPBE. These are too few for a pass.", "A lower arrangement may exist. A fragment that is no step's reactant has seldom had such a start.", "Of 161 random states and tops on covered faces, a search twice as long from another seed found one lower by over 0.1 eV for 29 (18%), by 1.12 eV at most, and only a higher one for 25. It found one for 1 of the 2 that had none.", "In 14 random cases with no spin in the narrower cells, VASP's r²SCAN+rVV10 gave the saddles' heights over their two ends within 0.008 eV of this program's on average (1.0% of their mean size), and 0.04 eV at worst."], "outcome": "On the lowest proposed path DFT couldn't converge this step's saddle, so the barrier is only an estimate, which may be too high or too low. The top is no stationary point: DFT relaxed it with its reacting coordinates held where PET-MAD's path was highest, and with springs on any other bond within the adsorbate that was about to part. ", "in_rev-vdW-DF2": {"apart": {"Ni(CH2CHCH2)(Cp)*": "Ni to 7 Ni; C to 1 Ni (×7)"}, "at_the_top": {"bonds_to_the_slab_Å": {"Ni1–Ni(l)": [2.32, 2.49, 2.51, 2.54, 2.65], "C5–Ni(l)": [2.02], "C7–Ni(l)": [1.94], "C10–Ni(l)": [2.1], "C14–Ni(l)": [2.09], "C16–Ni(l)": [2.0], "C18–Ni(l)": [2.07]}, "own_bonds_Å": {"Ni1–C2": 2.09, "C2–C5": 1.45, "C5–C7": 1.44, "Ni1–C12": 2.08, "C10–C12": 1.46, "C12–C14": 1.47, "C14–C16": 1.43, "C10–C18": 1.43, "C16–C18": 1.46}, "bader_charge_e": -0.34, "bader_charges_e": {"Ni1": 0.27, "C2": -0.17, "C5": -0.13, "C7": -0.14, "C10": -0.12, "C12": -0.13, "C14": -0.11, "C16": -0.12, "C18": -0.11}, "work_function_eV": {"the_layer_alone": 5.3, "with_it": 4.13}, "wavenumbers_cm-1": "31i 59 74 87 113 132 148 168 185 259 290 308 338 348 421 466 564 577 598 656 678 719 732 761 773 776 834 834 846 906 931 936 967 992 1001 1029 1044 1141 1190 1223 1259 1296 1328 1347 1368 1403 1407 2906 2919 2954 3047 3055 3058 3082 3104 3107 3121", "moment_of_the_cell_μB": {"the_layer_alone": 1.29, "with_it": 0}}}, "notes": ["Ni(CH2CHCH2)(Cp)* is bound differently on the clean face (no bond to the slab), so the two faces' values are of unlike states.", "On the clean face, the reactants are still whole on both sides of the saddle, so it only changes how they're bound.", "The two faces' tops are bound in unlike ways, so their difference includes a change of path."], "doubts": ["Some of these results are doubtful; see the notes after them."], "notes_on_the_results": {"doubts": ["Ni(CH2CHCH2)(Cp)* moves an atom of the slab or the layer by 1.53 Å, so it doesn't simply lie on the face as that was cut.", "Ni(CH2CHCH2)(Cp)* has a moment in r²SCAN+rVV10 that differs from rev-vdW-DF2's by over 2 μB, so that energy may include the slab's own magnetism.", "Ni(CH2CHCH2)(Cp)* has a ring that lies on the surface, and holds its Ni by only one carbon, so it's well on the way to splitting.", "In rev-vdW-DF2 1 of 6 starts of Ni(CH2CHCH2)(Cp)* didn't stay as they were. The lowest of those became Ni(Cp)* + CH2CHCH2*, 0.32 eV below the given state, which may be short-lived.", "The top moves distant atoms of the slab or the layer by up to 0.46 Å, so its energy may include a change of the face itself.", "The top has a moment in r²SCAN+rVV10 that differs from rev-vdW-DF2's by over 2 μB, so that energy may include the slab's own magnetism.", "The layer alone has a moment in r²SCAN+rVV10 and RPBE that differs from rev-vdW-DF2's by over 2 μB, so that energy may include the slab's own magnetism.", "The layer alone had the program's warning on its electronic state: unconfirmed state."]}, "run_times": ["a search for a fragment's layers with the learned potential PET-MAD (86 atoms): 1,406 s on 16 vCPUs (AMD EPYC).", "anneals by molecular dynamics, and relaxations with a learned potential, and not DFT (85 atoms): 86 s on one shared H100.", "relaxations with a learned potential, and not DFT (85 atoms): 1 s on one shared H100.", "rev-vdW-DF2 relaxation of a slab in our DFT code, 5 runs (85 atoms): 142 to 207 s each on 16 vCPUs (AMD EPYC).", "rev-vdW-DF2 single point on a slab in our DFT code, with a search for lower electronic states, 4 runs (85 to 104 atoms): 182 to 466 s each on 16 vCPUs (AMD EPYC, Intel Xeon).", "a search for a fragment's poses with the learned potential PET-MAD (104 atoms): 1,087 s on 16 vCPUs (AMD EPYC).", "a search for a step's saddles with the learned potential PET-MAD (104 atoms): 1,794 s on 16 vCPUs (AMD EPYC).", "rev-vdW-DF2 search for a saddle and its ends in our DFT code, with the learned potential PET-MAD choosing the steps (104 atoms): 750 s on 16 vCPUs (AMD EPYC).", "r²SCAN+rVV10 single point on a slab in our DFT code, with a search for lower electronic states, 2 runs (85 to 104 atoms): 189 to 1,963 s each on 16 vCPUs (AMD EPYC, Intel Xeon).", "optB88-vdW single point on a slab in our DFT code, with a search for lower electronic states, 2 runs (85 to 104 atoms): 51 to 643 s each on 16 vCPUs (AMD EPYC).", "RPBE single point on a slab in our DFT code, with a search for lower electronic states, 2 runs (85 to 104 atoms): 30 to 316 s each on 16 vCPUs (AMD EPYC).", "r²SCAN+rVV10 single point on a slab in our DFT code, with a search for lower electronic states (104 atoms): 361 s on 32 vCPUs (AMD EPYC).", "rev-vdW-DF2 force constants of an adsorbate by finite differences in our DFT code, 4 runs (104 atoms): 467 to 842 s each on 16 vCPUs (AMD EPYC, Intel Xeon)."]}